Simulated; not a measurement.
{"formula": "TiV3", "space_group": "Fm-3m", "property": "relaxed structure and formation energy", "method": {"name": "r²SCAN", "program": "dft", "known_error": "On magnetic metals in our tests, it missed measured formation enthalpies by 0.08 eV per atom and volumes by 2% on average. Its competing phases and elements may have used any of our builds. Put on one zero, their energies agreed within 0.13 meV per atom in nine of ten, but about one magnetic run in fifty ended in another state."}, "notes": ["A learned potential took the relaxation's first steps, and DFT finished it. No distortion of lower symmetry was looked for, except any that an order of spins or orbitals brings, so the crystal may be unstable against one.", "The hull is built from a list of measured and predicted phases of these elements, in the same method. Most of those were relaxed by a learned potential and then loosely by DFT, which in a few left the potential's cell as it was.", "In our tests the cohesive energies of 22 transition metals missed by 0.4 eV per atom on average, and a compound carries its elements' errors in proportion.", "The states at the Fermi level are averaged over about 0.1 eV.", "A label such as V1 counts that element's sites, in the structure's order.", "The formation energy is relative to ω-Ti (lower in r²SCAN than its usual form) and bcc V.", "r²SCAN can give a metal moments that are too large, or that the real one lacks, and can choose the wrong order.", "r²SCAN's large moments on V made several metals' volumes over 5% too large in our tests."], "caution": "Some of these results are doubtful; see the notes after them.", "values": {"formation_energy_eV_per_atom": 0.009, "energy_above_hull_meV_per_atom": 21, "cohesive_energy_eV_per_atom": 4.67, "band_gap_eV": 0.0, "states_at_fermi_level_per_eV_per_atom": 1.18, "unenhanced_sommerfeld_coefficient_mJ_per_K2_per_mol_of_atoms": 2.79, "density_g_per_cm3": 5.59, "volume_Å3_per_atom": 14.89, "magnetic_order": "ferrimagnetic", "kind_of_order_is_decided_in_this_method": false, "net_moment_μB_per_formula_unit": 0.88, "dimensions_of_bonding": 3, "is_polar": false, "nearest_neighbours_Å": {"Ti–V": 2.68, "V–V": 2.68}, "neighbours": {"Ti": "14 V (8 at 2.68 and 6 at 3.10 Å)", "V1": "8 V at 2.68 Å and 6 Ti at 3.10 Å", "V2": "4 Ti at 2.68 Å and 10 V (4 at 2.68 and 6 at 3.10 Å)"}, "lowest_mixture_of_other_formulas": [{"formula": "TiV2", "space_group": "I4/mmm", "share_of_atoms": 0.75, "formation_energy_eV_per_atom": -0.016, "structure_is_from": "Alexandria"}, {"formula": "V", "share_of_atoms": 0.25}], "energy_above_that_mixture_meV_per_atom": 21}, "measured": ["Measured on V0.75Ti0.25 (alloy, bcc, Im-3m): Sommerfeld coefficient 10.6 mJ/(K²·mol of atoms) (normal state)."], "structure": {"cell": {"a": 6.2}, "sites": [["Ti", "4a", 0, 0, 0], ["V", "4b", 0.5, 0.5, 0.5], ["V", "8c", 0.25, 0.25, 0.25]], "relaxed_in": "r²SCAN", "before_relaxation": {"source": "a calculated one from the Alexandria database", "space_group": "Fm-3m", "cell": {"a": 6.118}, "sites": [["Ti", "4a", 0, 0, 0], ["V", "4b", 0.5, 0.5, 0.5], ["V", "8c", 0.25, 0.25, 0.25]]}}, "notes_on_the_results": {"notes": ["Another structure of this formula, one from Alexandria in space group P4/nmm, lies 2 meV per atom above the crystal, which counts as a tie, and has nearly the same volume.", "The magnetic order is undecided, since most of the net moment is that of V spins, alone or in chains or layers, on which the other spins' couplings largely cancel, and no order was obtained that differs only in that these alternate."]}, "run_times": {"relaxation_and_ground_state": ["The learned potential PET-OMat, first guess at the structure, which DFT may not use (4 atoms): 9 s on 4 vCPUs (AMD EPYC).", "r²SCAN single point (4 atoms, 6×6×6 k-mesh, spin-polarised): 12 s on 4 vCPUs (Intel Xeon).", "r²SCAN relaxation (4 atoms, 9×9×9 k-mesh, spin-polarised, 7 steps): 12 s on 4 vCPUs (Intel Xeon).", "r²SCAN relaxation, 3 runs (spin-polarised): from 10 s (4 atoms, 15×15×15 k-mesh, 4 steps) to 27 s (4 atoms, 16×16×16 k-mesh, 9 steps) on 16 vCPUs (Intel Xeon), summing to 52 s.", "r²SCAN single point, 14 runs (light settings): from 4 s (4 atoms, 9×9×9 k-mesh) to 22 s (8 atoms, 512 k-points, spin-polarised) on 4 vCPUs (Intel Xeon), summing to 3.0 min.", "r²SCAN single point (8 atoms, 2,048 k-points, spin-polarised): 25 s on 16 vCPUs (Intel Xeon).", "r²SCAN single point with band energies (4 atoms, 16×16×16 k-mesh, bands at 132 k-points, spin-polarised): 39 s on 4 vCPUs (Intel Xeon).", "Together these used 37 vCPU-minutes."]}}